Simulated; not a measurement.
{"formula": "La4Ni3O10", "space_group": "Cmce", "property": "electric field gradients and quadrupole couplings", "method": {"name": "r²SCAN+U (U = 2.4 eV on Ni)", "program": "our DFT code", "known_error": "In our tests on 74 crystals, none a known magnet or with a U, 83 quadrupole couplings lay typically 10% from the measured ones, but small ones can be far off, and in four salts with nearly degenerate d orbitals Fe's Mössbauer splittings were mostly 1.6 to 3 times too large."}, "notes": ["The gradients are for atoms at rest. Vzz is the tensor's principal value of largest size. A coupling is the size of eQVzz/h, for the isotope's tabulated quadrupole moment Q (Stone, IAEA, INDC(NDS)-0833, 2021). A site's number counts its element's sites in the structure's order.", "The gradients are those of the magnetic state, whose order, uneven filling of the orbitals or slight distortion can give a site a gradient or an asymmetry that the structure's symmetry forbids. Where it makes a site's atoms differ, the largest is given. An NQR line leaves out the hyperfine field of that order, which would split it.", "The remaining notes are on the crystal's structure and ground state.", "r²SCAN+U can choose the wrong magnetic order, or give one to a crystal that really has none."], "caution": "Some of these results are doubtful; see the notes after them.", "structure": {"cell": {"a": 5.423, "b": 27.914, "c": 5.519}, "sites": [["La", "8f", 0, 0.0678, 0.4983], ["La", "8f", 0, 0.1989, 0.4891], ["Ni", "4a", 0, 0, 0], ["Ni", "8f", 0, 0.1388, 0.9979], ["O", "8e", 0.25, 0.0101, 0.25], ["O", "8e", 0.25, 0.1323, 0.25], ["O", "8e", 0.25, 0.3533, 0.25], ["O", "8f", 0, 0.0675, 0.9359], ["O", "8f", 0, 0.2165, 0.0443]], "relaxed_in": "r²SCAN+U (U = 2.4 eV on Ni)", "starting_structure": "a measured one from the Crystallography Open Database"}, "values": {"sites": {"La1": {"Vzz_1e21_V_per_m2": 8.55, "asymmetry": 0.97, "Vzz_axis": "at 78° to its shortest bond (to O)", "isotope": "139La", "quadrupole_coupling_size_MHz": 42.6, "highest_NQR_line_MHz": 8.2}, "La2": {"Vzz_1e21_V_per_m2": -16.0, "asymmetry": 0.01, "Vzz_axis": "at 35° to its shortest bond (to O)", "isotope": "139La", "quadrupole_coupling_size_MHz": 79.9, "highest_NQR_line_MHz": 17.1}, "Ni1": {"Vzz_1e21_V_per_m2": 0.39, "asymmetry": 0.18, "isotope": "61Ni", "quadrupole_coupling_size_MHz": 1.51, "highest_NQR_line_MHz": 0.76}, "Ni2": {"Vzz_1e21_V_per_m2": 2.05, "asymmetry": 0.02, "isotope": "61Ni", "quadrupole_coupling_size_MHz": 8.04, "highest_NQR_line_MHz": 4.02}, "O1": {"Vzz_1e21_V_per_m2": 10.8, "asymmetry": 0.03, "isotope": "17O", "quadrupole_coupling_size_MHz": 6.67, "highest_NQR_line_MHz": 2.0}, "O2": {"Vzz_1e21_V_per_m2": 8.27, "asymmetry": 0.1, "isotope": "17O", "quadrupole_coupling_size_MHz": 5.12, "highest_NQR_line_MHz": 1.53}, "O3": {"Vzz_1e21_V_per_m2": 8.99, "asymmetry": 0.04, "isotope": "17O", "quadrupole_coupling_size_MHz": 5.56, "highest_NQR_line_MHz": 1.67}, "O4": {"Vzz_1e21_V_per_m2": 9.93, "asymmetry": 0.06, "isotope": "17O", "quadrupole_coupling_size_MHz": 6.14, "highest_NQR_line_MHz": 1.84}, "O5": {"Vzz_1e21_V_per_m2": -1.07, "asymmetry": 0.69, "isotope": "17O", "quadrupole_coupling_size_MHz": 0.66, "highest_NQR_line_MHz": 0.184}}}, "ground_state": {"method": "r²SCAN+U", "program": "our DFT code", "energy_above_hull_meV_per_atom": 0, "magnetic_order": "ferromagnetic", "kind_of_order_is_decided_in_this_method": false}, "notes_on_the_results": {"notes": ["The gradient at Ni1 and Ni2 is less sure than the known error says. In our repeats of gradients over 0.3 × 10²¹ V/m² that passed our other checks, our DFT code's and VASP's sizes differed by over a quarter at 17 of 48 sites of Ni and 12 of 44 of Ir, against 4% of all others.", "At Ni1, Ni2, O1, O2, O3, O4 and O5, a coarser mesh of k-points may change the gradient by up to a quarter, or by 0.04 × 10²¹ V/m² where it is small.", "Where the asymmetry is near 1, Vzz's sign and axis say little.", "The remaining notes are on the crystal's structure and ground state.", "The magnetic order is undecided, since the lowest states are too close to rank with confidence.", "The electrons with a U may settle in several states, and this is the lowest that a search found in this cell.", "The crystal comes out as a metal with its U, which suits insulators: a U favours moments, and an order of charges or orbitals that would open a gap can be missed."]}, "run_times": {"this_property": ["Our DFT code, r²SCAN+U single point with electric field gradients, 2 runs (34 atoms, spin-polarised): 1.7 min (160 k-points) and 2.3 min (240 k-points) on 16 vCPUs (AMD EPYC)."]}}